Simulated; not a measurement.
{"formula": "V2CuAl", "space_group": "P2_1/m", "property": "surface energy and work function", "of": {"face": "(1 0 -1)", "terminations": ["half a plane of Al, with Cu at 0.73 Å beneath it as cut", "half a plane of Al, with V at 0.12 Å beneath it as cut"]}, "method": {"name": "r²SCAN on a slab", "program": "dft", "known_error": "In our r²SCAN tests, work functions were 0.2 eV too low on average and up to 0.7 (37 faces of 16 crystals), and five elements' mean surface energies within 21% of measurement; compounds' are untested."}, "notes": ["The surface stress is rough: in our test on one face of a metal, it went from 0.8 to 1.9 N/m with the mesh and the thickness.", "The cut leaves half of one plane on each side, and a face that ends in a whole plane can have very different values.", "The slab's two sides differ, so its energy and stress are their means, and any pair of numbers is in the order of the terminations.", "The slab is bare and stoichiometric. A learned potential (PET-OMat) chose its cut and starting positions, from which r²SCAN relaxed it, with its middle held. A reconstruction may have been missed, and no other thickness was tried."], "values": {"mean_surface_energy_J_per_m2": 2.39, "work_function_eV": [4.3, 3.83], "mean_tensile_surface_stress_averaged_over_directions_N_per_m": 1.9, "outer_atoms_move_out_from_slab_middle_A": [{"Al": -0.05}, {"Al": -0.1}]}, "structure": {"cell": {"a": 3.975, "b": 3.137, "c": 8.455, "beta": 91.35}, "sites": [["V", "2e", 0.0061, 0.25, 0.1186], ["V", "2e", 0.4938, 0.25, 0.8753], ["Cu", "2e", 0.5242, 0.25, 0.3786], ["Al", "2e", 0.9771, 0.25, 0.6299]], "relaxed_in": "r²SCAN", "starting_structure": "a calculated one from the Alexandria database", "slab": {"atoms": 48, "thickness_A": 10.9, "surface_cell": {"a": 3.14, "b": 18.52, "gamma": 90.0}}}, "ground_state": {"method": "r²SCAN", "program": "dft", "energy_above_hull_meV_per_atom": 80, "magnetic_order": "none"}, "notes_on_the_results": {"notes": ["The cut breaks 20.7 V–V (2.53 to 2.86 Å), 15.5 Cu–Al (2.53 to 2.75 Å), 13.8 V–Cu (2.66 to 2.95 Å), 10.3 V–Al (2.64 to 2.88 Å) and 3.4 Al–Al (2.71 Å) bonds per nm², for the two new faces together.", "Another cut of this face gives 2.32 J/m², as the mean of its two sides."]}, "run_times": {"this_property": ["The learned potential PET-OMat, first guess at the structure, which DFT may not use (8 atoms): 7 s on 4 vCPUs (AMD EPYC).", "The learned potential PET-OMat, screening and relaxations of candidate slabs, 3 runs (at most 112 atoms): from 36 s (1 face) to 2.3 min (14 faces) on 16 vCPUs, summing to 3.8 min.", "r²SCAN relaxation in a fixed cell, 4 runs (cell with vacuum): from 21 s (16 atoms, 120 k-points, 5 steps) to 2.3 min (48 atoms, 24 k-points, 6 steps) on 16 vCPUs (AMD EPYC), summing to 4.2 min.", "r²SCAN single point, 8 runs: from 13 s (8 atoms, 2,142 k-points) to 92 s (48 atoms, 54 k-points, cell with vacuum) on 16 vCPUs, summing to 5.1 min.", "Together these used 3.5 vCPU-hours.", "These runs were for 4 cuts of its faces together."]}}